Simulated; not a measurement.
{"fragment": "Co(CO)4", "formula": "CoC4O4", "covered_by": "I*, 6 in the cell, or 5.4 a nm²", "face": "CoSi₂(111)", "about": "Part of a network of reactions for the thermal atomic layer deposition of CoSi2 on itself. The slab was cut from the crystal at rev-vdW-DF2's lattice (a = 5.349 Å), and is 10.7 Å thick, with its lowest 50% of atoms held and Si outermost. In rev-vdW-DF2 it had the lowest surface energy of 18 endings of 9 low-index faces that aren't polar, each in its smallest cell, at chemical potentials midway between those of the film's equilibria with its two neighbouring solids. In rev-vdW-DF2's tests of this slab with Cl, CO and an adatom, a finer k-mesh than the energies' moved an energy of adsorption by up to 0.02 eV (1.6%), a wider cell (where the site was the same) by 0.01 eV (1.2%), and more held layers by 0.09 eV (7.5%), where the percentages are of those energies' mean size.", "method": "Plane-wave PAW DFT in our DFT code. rev-vdW-DF2 made the structures and vibrations, from starts that learned potentials proposed, and r²SCAN+rVV10, optB88-vdW and RPBE are single points on those structures. optB88-vdW is close kin to rev-vdW-DF2, so their agreement shows little. RPBE has no dispersion, so it binds large fragments too weakly, to the slab and to each other. A star marks what is adsorbed. Energies are electronic, with no zero-point energy unless they say so. PET-MAD ran with D3 dispersion. The slab is Co36Si72, with its lowest 54 atoms held, in a cell of 1.12 nm² by 32.5 Å, with a dipole correction. Its k-mesh is 2×2 shifted for structures and 3×3 shifted for energies, which are extrapolated from a Gaussian smearing of 0.2 eV. Each energy had a search for lower electronic states. rev-vdW-DF2's also tested for a magnet, and the other methods have spin only where it found one. In a bond or a structure the slab's atoms are marked (s) and the layer's (l), and z is from the slab's highest atom under the layer alone. Atoms count as bonded within 1.22 times the sum of their covalent radii plus 0.1 Å, and hollows of different stacking aren't told apart. Wavenumbers are with the slab held still, so by the reduced mass the stretch of a bond to one of its atoms is too low, by up to about half where that atom is much the lighter. The layer is held still too, so the stretch of a heavy atom's bond to one of its light atoms can be several times too low. The layer's copies are spectators, and whatever the equation names is added to them. Every structure has that same count, which stay whole on the slab but are arranged anew, and its energy is taken against the layer alone, as its own search arranged it, which needn't be the lowest way. What is added can squeeze the spectators into the rest of a small cell, which can cost more than on a wide face at this coverage. Only a metal atom that is added, bare or in a complex, may bond to spectators, and not if one of its ligands is their like. Any other bond to one counts as another species, and so as another step. Whether such a layer would form, or last at a process's temperature, isn't tested here.", "the_layer_alone_in_rev-vdW-DF2": {"copies_by_their_bonds": {"I to 1 Co and 1 Si": 6}}, "known_errors": ["Against 9 binding energies of H, O and small molecules on Ru, Rh and Ir, derived from measurements, the mean absolute error was 0.33 eV (29% of the mean size) in rev-vdW-DF2, 0.49 (43%) in r²SCAN+rVV10, 0.33 (29%) in optB88-vdW and 0.29 (25%) in RPBE. In rev-vdW-DF2, all of them were too strong. RPBE's error is mostly that of NH₃ and two alkanes, which it binds too weakly or not at all. In rev-vdW-DF2, 7 differences between them of over 0.2 eV (0.61 on average) were 25% off, and 100% had the right sign. So rev-vdW-DF2 missed our pass mark (0.2 eV and 25%, with differences under 50% off and 85% right in sign). Trends between faces are barely tested. No measured case had a halogen, a precursor or a large ligand, or was on Mo or a compound.", "In all 26 whole reactions that were checked against tabulated enthalpies (of metal halides, carbonyls and RuO₄), all four methods put the way from the gaseous precursor to the film too far uphill, by a mean 1.6 to 1.9 eV a molecule (47% to 57% of the mean size). Their spread doesn't show this error, and how it's shared among the steps is unknown.", "That check is of clean faces. Among spectators only two values were checked, water's binding among O on Ru and CO's barrier to burning among O on Rh (with 0.44 of a layer, against the measured 0.5), and the mean absolute error was 0.18 eV (20% of the mean size) in rev-vdW-DF2, 0.33 (37%) in r²SCAN+rVV10, 0.18 (21%) in optB88-vdW and 0.27 (30%) in RPBE. These are too few for a pass.", "A lower arrangement may exist. A fragment that is no step's reactant has seldom had such a start.", "Of 161 random states and tops on covered faces, a search twice as long from another seed found one lower by over 0.1 eV for 29 (18%), by 1.12 eV at most, and only a higher one for 25. It found one for 1 of the 2 that had none.", "In 14 random cases with no spin in the narrower cells, VASP's r²SCAN+rVV10 gave the saddles' heights over their two ends within 0.008 eV of this program's on average (1.0% of their mean size), and 0.04 eV at worst."], "search": "The learned potential PET-MAD relaxed 56 starts, and then 32 changes to the lowest. The starts brought the free molecule down onto the layer or into a hole in it, or took its poses from the clean face, so a lower form may lie behind a barrier. Some were set aside, as two spectators came within bonding distance (3 starts). Another learned potential relaxed the lowest again. DFT relaxed 6 of the proposed structures.", "reaction": "Co(CO)4(g) → Co(CO)4*", "its_energy_eV": {"covered": {"rev-vdW-DF2": -1.29, "r²SCAN+rVV10": -1.51, "optB88-vdW": -1.24, "RPBE": 0.88, "range": "2.39 eV, 194% of their mean size (0.27 eV without RPBE)", "signs": "differ, but only by RPBE's"}, "clean": {"rev-vdW-DF2": -1.89, "r²SCAN+rVV10": -2.08, "optB88-vdW": -1.81, "RPBE": -0.58}}, "rise_from_the_clean_face_eV": {"rev-vdW-DF2": 0.6, "r²SCAN+rVV10": 0.57, "optB88-vdW": 0.57, "RPBE": 1.46, "range": "0.89 eV, 111% of their mean size (0.03 eV without RPBE)", "signs": "agree"}, "entrance": "PET-MAD pressed the molecule through the layer onto the slab and lifted it off in several ways, and DFT relaxed only the highest point of the lowest one or two, with the height of its centre held and springs that keep its bonds from stretching far, which can raise it. A point whose layer then moved by over 0.8 Å is passed over, so the easiest way in may be lower. It lay 4.9 Å from the slab, and at -0.32 eV against the free molecule in rev-vdW-DF2. So no clear barrier over the gas was seen, but the potential may hide one further in.", "in_rev-vdW-DF2": {"bonded": "Co to 1 Co and 1 Si; C to 1 Co and 1 Si; O to 1 Si", "bonded_on_the_clean_face": "Co to 1 Co and 1 Si; C to 1 Co and 1 Si; O to 1 Si", "bonds_to_the_slab_Å": {"Co1–Si(s)": [2.62], "Co1–Co(s)": [2.77], "C2–Co(s)": [1.82], "C2–Si(s)": [2.19], "O3–Si(s)": [1.82]}, "own_bonds_Å": {"Co1–C2": 1.83, "C2–O3": 1.28, "Co1–C4": 1.75, "C4–O5": 1.15, "Co1–C6": 1.81, "C6–O7": 1.16, "Co1–C8": 1.79, "C8–O9": 1.16}, "bader_charge_e": -1.03, "bader_charges_e": {"Co1": 0.57, "C2": 0.33, "O3": -1.3, "C4": 0.98, "O5": -1.11, "C6": 0.89, "O7": -1.13, "C8": 0.88, "O9": -1.13}, "work_function_eV": {"the_layer_alone": 4.39, "with_it": 4.59}, "to_the_nearest_spectators_Å": ["O3–I(l) 3.04", "O3–I(l) 3.11", "O9–I(l) 3.58"], "structure_Å": "Co1 0.00 0.00 2.23; C2 -0.36 1.60 1.40; O3 -0.40 2.82 1.77; C4 0.33 0.95 3.67; O5 0.48 1.58 4.62; C6 -1.51 -0.89 2.70; O7 -2.33 -1.46 3.28; C8 1.23 -1.23 2.66; O9 2.01 -1.90 3.18; Co(s) -0.35 1.00 -0.32; Si(s) 1.54 -0.18 0.12; Si(s) -0.35 3.29 0.00; I(l) -2.29 5.18 2.03; I(l) 1.62 5.17 2.06; I(l) 5.38 -1.46 2.04"}, "run_times": ["a search for a fragment's layers with the learned potential PET-MAD (119 atoms): 2,226 s on 16 vCPUs (AMD EPYC).", "anneals by molecular dynamics, and relaxations with a learned potential, and not DFT (114 atoms): 143 s on one shared H100.", "relaxations with a learned potential, and not DFT, 2 runs (114 to 123 atoms): 2 to 4 s each on one shared H100.", "rev-vdW-DF2 relaxation of a slab in our DFT code, 11 runs (114 to 123 atoms): 80 to 750 s each on 16 vCPUs (AMD EPYC, Intel Xeon).", "rev-vdW-DF2 single point on a slab in our DFT code, with a search for lower electronic states, 5 runs (114 to 123 atoms): 78 to 1,888 s each on 16 vCPUs (AMD EPYC, Intel Xeon).", "a search for a fragment's poses with the learned potential PET-MAD (117 atoms): 2,709 s on 16 vCPUs (AMD EPYC).", "a search for a fragment's poses among spectators with the learned potential PET-MAD (123 atoms): 997 s on 16 vCPUs (Intel Xeon).", "r²SCAN+rVV10 single point on a slab in our DFT code, with a search for lower electronic states, 2 runs (114 to 123 atoms): 296 to 314 s each on 16 vCPUs (AMD EPYC, Intel Xeon).", "optB88-vdW single point on a slab in our DFT code, with a search for lower electronic states, 2 runs (114 to 123 atoms): 67 to 96 s each on 16 vCPUs (AMD EPYC).", "RPBE single point on a slab in our DFT code, with a search for lower electronic states, 2 runs (114 to 123 atoms): 77 to 98 s each on 16 vCPUs (Intel Xeon).", "rev-vdW-DF2 force constants of an adsorbate by finite differences in our DFT code, 2 runs (123 atoms): 576 to 608 s each on 16 vCPUs (AMD EPYC).", "rev-vdW-DF2 relaxation with a molecule's height held in our DFT code, with the learned potential PET-MAD choosing the steps (123 atoms): 1,762 s on 16 vCPUs (Intel Xeon).", "rev-vdW-DF2 single point on a slab in our DFT code, with a search for lower electronic states (123 atoms): 262 s on 32 vCPUs (AMD EPYC).", "r²SCAN+rVV10 single point on a slab in our DFT code, with a search for lower electronic states (123 atoms): 405 s on 32 vCPUs (Intel Xeon).", "optB88-vdW single point on a slab in our DFT code, with a search for lower electronic states (123 atoms): 248 s on 32 vCPUs (AMD EPYC).", "RPBE single point on a slab in our DFT code, with a search for lower electronic states (123 atoms): 254 s on 32 vCPUs (AMD EPYC)."]}